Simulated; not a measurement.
{"formula": "ZnPtTeO6", "space_group": "P4_2nm", "property": "piezoelectric response", "method": {"name": "r²SCAN, from the Berry phases and stresses of strained cells, the Born charges and the vibrations at Γ, at 0 K", "program": "dft", "known_error": "In our tests of r²SCAN on three crystals like wurtzite, d₃₃ was 2 to 20% from the measured one, and a soft crystal's coefficients, or those whose electrons' and atoms' parts largely cancel, can be much further off."}, "notes": ["The coefficients are the independent ones of one domain, in Voigt's notation, with x along a and y in the plane of a and b. e is for a held strain, and d for a free crystal. Both change sign in the inverted crystal.", "The values leave out spin–orbit coupling.", "The remaining notes are on the crystal's structure and ground state.", "The gap of an oxide of Zn, Cd, In or tetravalent Sn in r²SCAN is often half the real one."], "caution": "Some of these results are doubtful; see the notes after them.", "values": {"largest_longitudinal_e_C_per_m2": 0.16, "largest_longitudinal_d_pC_per_N": 0.9, "largest_shear_d_pC_per_N": 2.3, "size_of_hydrostatic_d_pC_per_N": 0.0, "largest_longitudinal_g_mV_m_per_N": 8.3, "largest_thickness_coupling_k2_percent": 0.1, "largest_shear_thickness_coupling_k2_percent": 0.4, "largest_clamped_film_e31f_C_per_m2": 0.29, "largest_harvesting_figure_GPa": 0.79, "e_C_per_m2": {"e15": 0.21, "e31": 0.04, "e33": -0.12}, "d_pC_per_N": {"d15": 2.3, "d31": 0.2, "d33": -0.4}, "elastic_constants_GPa": {"C11": 245, "C12": 202, "C13": 143, "C33": 447, "C44": 92.8, "C66": 185}}, "structure": {"cell": {"a": 4.613, "c": 9.292}, "sites": [["Zn", "2a", 0, 0, 0], ["Pt", "2a", 0, 0, 0.3327], ["Te", "2a", 0, 0, 0.6683], ["O", "4c", 0.1882, 0.1882, 0.5041], ["O", "4c", 0.1928, 0.1928, 0.8275], ["O", "4c", 0.2003, 0.2003, 0.1671]], "relaxed_in": "r²SCAN", "starting_structure": "a guess, made by putting other elements into another crystal's structure, and relaxing or resizing it with learned potentials"}, "ground_state": {"method": "r²SCAN", "program": "dft", "energy_above_hull_meV_per_atom": 0, "magnetic_order": "none"}, "notes_on_the_results": {"notes": ["The longitudinal e is largest in size along any direction 59° from c, at +0.16 C/m². Of that, −0.15 comes from the electrons with the atoms held, and +0.31 from the atoms' shifts, to which the vibration at 571 cm⁻¹ (95% O, by kinetic energy) gives +0.34.", "A plate's most nearly longitudinal thickness vibration has a coupling k² of up to 0.1%, with the plate's normal along (x, y, z) = (0.90, 0.00, 0.43). Along it, the static permittivity with the cell held is 12.2, and the stiffness against stretching is 278 GPa. A shear thickness vibration's k² is up to 0.4%, with the normal along any direction normal to c. Its motion is along (x, y, z) = (0.00, 0.00, 1.00) if the normal lies along x, with an e of 0.21 C/m² in size and a stiffness at zero field of 92.8 GPa. The static permittivity along that normal is 12.2.", "In a film that its substrate holds in the plane, the transverse coefficient e₃₁,f, which is the charge on its faces for a stretch in the plane, is up to 0.29 C/m² in size, with the film's normal along any direction 62° from c. With that normal, e₃₁,f is −0.29 C/m² for a stretch along (x, y, z) = (−0.48, 0.00, 0.88) if the normal lies between x and z, against −0.06 for one across that. Of the −0.29, +0.24 comes from the electrons with the atoms held, and −0.53 from the atoms' shifts, to which the vibration at 571 cm⁻¹ (95% O, by kinetic energy) gives −0.55. The harvesting figure e₃₁,f²/ε is up to 0.79 GPa, with the normal along (x, y, z) = (0.88, 0.00, 0.48), where the film's relative permittivity is 12.2.", "In size, the largest longitudinal d is 0.9 pC/N, along any direction 58° from c. The largest voltage coefficient g of a plate with electrodes on its faces, which is d over the free crystal's permittivity, both along its normal, is 8.3 mV m/N, along any direction 57° from c. The largest shear coefficient of any cut is 2.3 pC/N in size, with the field along any direction normal to c, and the shear in a plane that contains the field. The hydrostatic coefficient, which is the polarisation that an equal pressure on all sides gives, is 0.0 pC/N in size. For a field along the polar axis, in whichever sense gives the larger result, the least of the three principal strain coefficients is −0.2 pC/N. That is no further from zero than its error of 0.8 pC/N, so its sign isn't settled.", "The remaining notes are on the crystal's structure and ground state.", "Learned potentials relaxed some other structures of this formula and put them higher, and DFT didn't calculate them, so one may still be lower."]}, "run_times": {"this_property": ["r²SCAN DFPT Γ-point phonons, permittivity and Born charges with their ground state (18 atoms, 128 k-points, further k-points of its own for the field's response): 2.5 min on 16 vCPUs (Intel Xeon).", "r²SCAN single point with Berry-phase polarisation, 5 runs (18 atoms, 500 k-points): 11 to 67 s each on 16 vCPUs, summing to 2.6 min.", "Together these used 81 vCPU-minutes."]}}